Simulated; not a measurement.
{"formula": "MgGeO3", "space_group": "Pbca", "property": "point defect", "of": {"defect": "Al on Mg's site", "site": ["Mg", "8c", 0.1506, 0.1233, 0.1569]}, "method": {"name": "HSE06 supercell at one k-point, with the atoms held where r²SCAN left them after a search in PBEsol, and corrected for its size", "program": "VASP 6.6.1, with our DFT code for the band gap and the permittivities, and pydefect 0.10.1 for the correction", "known_error": "Twenty donors' levels were 0.13 eV from measured ones on average, but the eight deeper than 0.1 eV were 0.3 off and the worst 1.2."}, "notes": ["Charges from +1 to −1 were calculated, in a supercell of 160 atoms whose images lie 10.4 Å apart. There, at one mean-value k-point, away from Γ, VASP relaxed eleven defect structures with PBEsol, and then, with r²SCAN, the best at each charge that the defect held. A relaxation stops, often at its first step in the second functional, once it is predicted to gain under 4 meV more in the first or 8 meV in the second, and that gain is counted. One that runs out of steps may have up to 50 meV left. The size correction (after Kumagai and Oba) uses a static permittivity of 7.6 to 8.0 by axis. Of two sites it is on the one that is lowest at a charge of +1, by 0.42 eV in PBEsol. Its other charges were started only there, and on another site its levels may differ.", "Only the nearest neighbours are listed, so longer bonds may be left out.", "The remaining notes are on the crystal's structure and ground state.", "A real form can lie above another if it is made at high pressure or temperature. DFT can also misrank two forms, as r²SCAN puts rutile above anatase, and hcp Co above bcc.", "The gap in r²SCAN is typically 20 to 30% too narrow, by our tests."], "caution": "Some of these results are doubtful; see the notes after them.", "structure": {"cell": {"a": 5.344, "b": 18.852, "c": 8.947}, "sites": [["Mg", "8c", 0.1506, 0.1233, 0.1569], ["Mg", "8c", 0.1583, 0.1222, 0.5115], ["Ge", "8c", 0.0406, 0.7293, 0.6547], ["Ge", "8c", 0.1939, 0.0278, 0.8398], ["O", "8c", 0.0195, 0.6791, 0.1596], ["O", "8c", 0.0335, 0.6871, 0.4853], ["O", "8c", 0.1283, 0.5557, 0.678], ["O", "8c", 0.1616, 0.1931, 0.7085], ["O", "8c", 0.1696, 0.5696, 0.988], ["O", "8c", 0.184, 0.5647, 0.3379]], "relaxed_in": "r²SCAN", "starting_structure": "a calculated one from the Materials Project"}, "values": {"host_band_gap_eV": 4.99, "stable_charges": [1, 0], "further_charges_may_be_stable": true, "transition_levels": [{"charges": "+1/0", "above_valence_band_eV": null, "below_conduction_band_eV": null}]}, "ground_state": {"method": "r²SCAN", "program": "our DFT code", "energy_above_hull_meV_per_atom": 6, "magnetic_order": "none"}, "notes_on_the_results": {"notes": ["VASP then ran HSE06 on two of the defect's structures and on the perfect cell, with the atoms held. Those are the states that were stable in r²SCAN or might become so, and the hybrid hasn't tested any other charge. The valence-band top is the perfect cell's highest level, moved by r²SCAN's step from its k-point to the true top, and the gap of 5.0 eV is HSE06's by our DFT code.", "As the Fermi level rises through the gap, the defect's charge goes from +1 to 0. (+1/0) isn't settled: at a charge of 0, the study in r²SCAN, with self-interaction taken out, traps its electron, and the hybrid binds it less than that study does, and by under 0.6 eV if at all, on a structure from that study. It isn't known whether the defect can turn negative.", "Counting from the valence-band top, the study from r²SCAN's energies, in the same gap, has (+1/0) at 4.49 eV. That study's energy at a charge of 0 isn't plain r²SCAN's, whose self-interaction tends to spread a carrier. The trapped electron's energy is taken from its orbital, as calculated in the same structure without that carrier. Not all of that study's levels are settled.", "At a charge of +1, it has 6 O at 1.88 to 2.01 Å, where Mg had 6 O at 2.01 to 2.15 Å.", "With self-interaction taken out, the study in r²SCAN traps an electron 0.50 eV from the conduction-band bottom, at a charge of 0. Methods can differ by half an eV or more on such a carrier, even on one structure.", "At a charge of −1 the extra electrons spread widely from each of the search's usual starting structures that settled in PBEsol, whose conduction band lies too low. So four distorted starting structures were relaxed again at a k-point where that band lies 0.54 eV higher. None gave a settled structure with those electrons localised in the gap. A DX centre isn't ruled out.", "These further numbers aren't settled. A state at a charge of 0 isn't counted, since a carrier is bound less than in r²SCAN with its self-interaction taken out. If it is counted, then by HSE06's own states, at +1 and 0, (+1/0) lies 0.18 eV inside the conduction band.", "No starting structure put a second electron into the first one's distortion, so a state with two may lie lower than any here, which would deepen its level or add one.", "HSE06 often makes so wide a gap too narrow, by a few tenths of an eV or, in the widest, by over 2 eV, so levels may lie further from one edge or both than is given, and one just inside the true gap may be missed.", "The remaining notes are on the crystal's structure and ground state.", "The crystal lies 6 meV per atom above another structure of this formula, a measured one (COD 9000963) in space group C2/c."]}, "run_times": {"this_property": ["Our DFT code, r²SCAN single point (80 atoms, 12 k-points): 13 s on 16 vCPUs (AMD EPYC).", "Our DFT code, HSE06 single point (80 atoms, 8 k-points): 3.9 min on 32 vCPUs (AMD EPYC).", "Our DFT code, r²SCAN single point with band energies (80 atoms, 24 k-points, bands at 4 k-points): 32 s on 16 vCPUs (AMD EPYC).", "Our DFT code, r²SCAN DFPT Γ-point phonons, permittivity and Born charges with their ground state (80 atoms, 12 k-points, further k-points of its own for the field's response): 18 min on 16 vCPUs (Intel Xeon).", "pydefect, finite-size charge corrections, 18 runs: 2 to 6 s each on 4 vCPUs, summing to 53 s.", "Its runs, timed or not, include those on the perfect crystal, and the semilocal search for the defect's structures."]}}